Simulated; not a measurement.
{"material": "Fm-3m BaF₂(111) on Im-3m Nb(110)", "what": "A dielectric film's permittivity, and the inverse capacitance of its ideal interface, calculated in r²SCAN+rVV10", "check_against_measurements": "The interface capacitance from this method failed its check against measurements, so it is only an ideal, abrupt interface's and shouldn't be taken for a real device's. On six measured capacitors it did worse than guessing, being about 60 m²/F too low for two of amorphous Al₂O₃, for which sapphire stood in, and from 7 too low to 9 too high for the others. The permittivities were far better than guessing, but also missed the bars that were set beforehand: the static one through a few crystals with soft modes, and the electronic one narrowly.", "cell": {"method": "Both lattices are from r²SCAN+rVV10 in VASP, and the electrode is strained to fit the film. This is the pair's smallest fit, whose faces needn't be those that would grow. The learned potential PET-MAD, with D3's dispersion, relaxed 32 placings and chose the endings and how the two lie. r²SCAN+rVV10 in our DFT code then relaxed the stack to 0.01 eV/Å, within any symmetry that it nearly had, and with the electrode's last 3 Å held where that potential left it. The DFT runs have no spin. It wasn't searched for unstable modes, and nothing tests whether the two would react.", "film": {"bulk_lattice_lengths_A": [6.155, 6.155, 6.155], "atoms": 108, "thickness_between_outer_atoms_A": 20.5, "plane_at_the_interface_before_relaxing": "6 F"}, "electrode": {"bulk_lattice_lengths_A": [3.294, 3.294, 3.294], "atoms": 65, "thickness_between_outer_atoms_A": 9.5, "plane_at_the_interface_before_relaxing": "13 Nb", "strain_in_the_plane": "+2.8% and −4.0%"}, "shortest_distance_across": "2.29 Å, from the electrode's Nb to the film's F"}, "definitions": "The permittivity is along the film's normal. For a film of thickness t, 1/C per area is t/(ε ε₀) plus this one interface's inverse capacitance, and a capacitor's other interface adds its own. t counts from where the film would begin if all its atoms had the density of its middle, and each Å by which that plane is moved into the film adds 11.29/ε m²/F. A negative value only means that the film acts thinner than t. The added oxide thickness is the same quantity in Å of SiO₂. The electrode's imperfect screening is included. A small part of that, the Fermi level's rise within its bands, was worked out from its levels outside the program. Here t counts from 1.35 Å above the electrode's highest atom. Our DFT code's own output counts t from the input's dielectric_boundary, midway between the two sides, and lacks that small part, so it prints another value.", "with_relaxed_ions": {"method": "r²SCAN+rVV10, on 3×3 k-points with 0.15 eV of Gaussian smearing. A charged sheet over the film draws in 3×10¹² electrons per cm², and the values come from a straight line through the potential's change in the film. The ions relax in its field, at 0 K, with the film free along its normal and in shear but clamped in its plane. Constant forces cancel those that the first relaxation left.", "program": "Our DFT code (PAW, 500 eV)", "known_error": "The permittivity was a median of 4% from measurements at room temperature, on 39 crystals, but four of the five measured above 30 came out 18 to 110% too high. The inverse capacitance failed its check, and in trials on about 40 stacks a thicker film, a tighter relaxation or an electrode's finer k-mesh moved it by up to 0.8 m²/F, but for one that then fell into another structure.", "errors_from_the_lines_bend_and_any_leak_alone": {"permittivity": 0.01, "inverse_capacitance_m2_per_F": 0.03}, "static_permittivity": 7.4, "inverse_interface_capacitance_m2_per_F": -1.4, "added_oxide_thickness_A": -0.5}, "with_frozen_ions": {"method": "r²SCAN+rVV10, on 3×3 k-points with 0.15 eV of Gaussian smearing. A charged sheet over the film draws in 3×10¹² electrons per cm², and the values come from a straight line through the potential's change in the film. The ions are frozen.", "program": "Our DFT code (PAW, 500 eV)", "known_error": "The permittivity was 5% too high on average, against 36 measured crystals. This inverse capacitance wasn't compared with measurements. A k-mesh twice as fine moved it by up to 0.3 m²/F on ten electrodes. VASP repeated it within 0.5 on five of the six stacks that had a value in both codes.", "errors_from_the_lines_bend_and_any_leak_alone": {"permittivity": 0.009, "inverse_capacitance_m2_per_F": 0.2}, "electronic_permittivity": 2.3, "inverse_interface_capacitance_m2_per_F": -3.4, "added_oxide_thickness_A": -1.2}, "bulk_crystal": {"method": "The dielectric response of the film's bulk crystal in r²SCAN+rVV10, along the film's normal, at 0 K and in a fixed cell", "program": "our DFT code", "known_error": "Against measurements, the electronic value was 5% too high on average (41 crystals). The static one was a median of 5% off (43), but up to 60% too high where a mode is soft, and over three times too high in rutile.", "pressure_at_this_lattice_GPa": 0.2, "static_permittivity": 7.33, "electronic_permittivity": 2.3}, "structure": {"about": "As relaxed above. The first 108 atoms are the film's.", "cell_in_the_plane_A": [[-8.705, 0.0], [2.176, -11.308]], "symbols": "F Ba F F Ba F F Ba F F Ba F F Ba F F Ba F F Ba F F Ba F F Ba F F Ba F F Ba F F Ba F F Ba F F Ba F F Ba F F Ba F F Ba F F Ba F F Ba F F Ba F F Ba F F Ba F F Ba F F Ba F F Ba F F Ba F F Ba F F Ba F F Ba F F Ba F F Ba F F Ba F F Ba F F Ba F F Ba F F Ba F Nb Nb Nb Nb Nb Nb Nb Nb Nb Nb Nb Nb Nb Nb Nb Nb Nb Nb Nb Nb Nb Nb Nb Nb Nb Nb Nb Nb Nb Nb Nb Nb Nb Nb Nb Nb Nb Nb Nb Nb Nb Nb Nb Nb Nb Nb Nb Nb Nb Nb Nb Nb Nb Nb Nb Nb Nb Nb Nb Nb Nb Nb Nb Nb Nb", "positions_A": "-4.38 -7.70 37.22; -2.20 -6.44 36.42; -4.38 -5.19 35.51; -2.20 -6.44 33.79; -4.38 -5.18 32.87; -4.38 -7.70 31.98; -4.38 -5.18 30.20; -4.38 -7.70 29.31; -2.21 -6.44 28.42; -4.38 -7.70 26.64; -2.21 -6.44 25.75; -4.39 -5.18 24.85; -2.22 -6.44 23.09; -4.41 -5.19 22.19; -4.37 -7.71 21.32; -4.52 -5.27 19.50; -4.32 -7.78 18.65; -2.25 -6.56 17.51; -6.55 -3.93 37.23; -4.38 -2.67 36.42; -6.55 -1.42 35.51; -4.38 -2.67 33.79; -6.55 -1.42 32.87; -6.55 -3.93 31.98; -6.55 -1.42 30.20; -6.55 -3.93 29.31; -4.38 -2.67 28.41; -6.56 -3.92 26.64; -4.38 -2.67 25.73; -6.56 -1.41 24.83; -4.39 -2.66 23.06; -6.57 -1.40 22.15; -6.57 -3.91 21.27; -6.59 -1.41 19.45; -6.65 -3.86 18.59; -4.36 -2.85 17.76; -0.02 -7.70 37.22; -6.55 -6.44 36.42; -0.02 -5.19 35.51; -6.55 -6.44 33.79; -0.03 -5.18 32.87; -0.03 -7.70 31.98; -0.03 -5.18 30.20; -0.03 -7.70 29.31; -6.56 -6.44 28.42; -0.03 -7.70 26.64; -6.56 -6.45 25.76; -0.03 -5.18 24.88; -6.57 -6.44 23.09; -0.03 -5.18 22.23; -0.03 -7.69 21.32; -0.02 -5.18 19.61; -0.08 -7.64 18.65; 0.08 -5.29 16.77; -2.20 -3.93 37.23; -0.02 -2.67 36.42; -2.20 -1.42 35.51; -0.03 -2.67 33.79; -2.20 -1.42 32.87; -2.20 -3.93 31.98; -2.20 -1.42 30.20; -2.20 -3.93 29.31; -0.03 -2.67 28.42; -2.21 -3.92 26.64; -0.03 -2.66 25.75; -2.20 -1.41 24.85; -0.03 -2.66 23.08; -2.19 -1.41 22.17; -2.23 -3.95 21.32; -2.15 -1.44 19.53; -2.24 -4.00 18.68; -0.31 -2.63 17.62; -4.38 -0.16 37.23; -0.02 -10.21 36.42; -2.20 -8.95 35.51; -0.03 -10.21 33.79; -2.20 -8.96 32.87; -4.38 -0.16 31.98; -2.20 -8.96 30.20; -4.38 -0.16 29.31; -0.03 -10.21 28.42; -4.38 -0.16 26.64; -0.03 -10.21 25.75; -2.20 -8.96 24.87; -0.02 -10.22 23.08; -2.20 -8.96 22.21; -4.38 -0.17 21.28; -2.17 -8.95 19.57; -4.29 -0.23 18.61; -0.11 -10.03 17.71; -8.73 -0.16 37.23; -4.38 -10.21 36.42; -6.55 -8.95 35.51; -4.38 -10.21 33.79; -6.55 -8.95 32.88; -0.03 -0.16 31.98; -6.56 -8.95 30.20; -0.03 -0.16 29.31; -4.38 -10.21 28.42; -0.03 -0.16 26.64; -4.38 -10.21 25.75; -6.56 -8.96 24.85; -4.39 -10.21 23.08; -6.56 -8.96 22.18; -6.55 -11.44 21.22; -6.56 -8.87 19.49; -6.56 -11.39 18.48; -4.14 -10.23 17.70; -3.29 -0.67 6.00; -1.70 -0.23 8.24; -3.29 -0.67 10.63; -1.70 -0.23 12.93; -3.26 -0.68 15.12; -0.95 -2.41 6.00; -8.06 -1.97 8.24; -0.94 -2.42 10.60; -8.05 -1.98 12.93; -0.88 -2.41 15.41; -2.62 -7.63 6.00; -1.03 -7.19 8.24; -2.60 -7.63 10.63; -1.02 -7.21 13.02; -2.58 -7.64 15.37; -0.28 -9.37 6.00; 1.32 -8.93 8.24; -0.28 -9.35 10.60; 1.30 -8.92 12.93; -0.27 -9.42 15.46; 2.06 -11.11 6.00; -5.05 -10.67 8.24; 2.06 -11.10 10.59; -5.02 -10.64 12.92; 2.09 -11.09 15.00; -6.47 -1.54 6.00; -4.88 -1.10 8.24; -6.45 -1.54 10.60; -4.87 -1.10 12.96; -6.45 -1.55 15.11; -1.79 -5.02 6.00; -0.19 -4.58 8.24; -1.78 -5.01 10.64; -0.18 -4.58 12.98; -1.77 -4.95 15.29; 0.56 -6.76 6.00; -6.55 -6.32 8.24; 0.56 -6.76 10.61; -6.53 -6.33 12.93; 0.66 -6.88 15.23; -5.80 -8.50 6.00; -4.21 -8.06 8.24; -5.78 -8.48 10.59; -4.18 -8.04 12.98; -5.81 -8.43 15.20; -3.46 -10.24 6.00; -1.87 -9.80 8.24; -3.45 -10.22 10.61; -1.87 -9.77 13.02; -3.56 -10.12 15.43; -7.31 -4.15 6.00; -5.72 -3.71 8.24; -7.31 -4.15 10.59; -5.67 -3.70 12.93; -7.26 -4.11 15.16; -4.97 -5.89 6.00; -3.37 -5.45 8.24; -4.95 -5.88 10.61; -3.35 -5.44 12.99; -4.96 -5.82 15.19; -4.13 -3.28 6.00; -2.54 -2.84 8.24; -4.11 -3.29 10.61; -2.52 -2.86 13.01; -4.14 -3.22 15.49"}, "notes_on_the_results": {"warnings": ["At the interface, 1 F of the film's atoms lost at least half of their bonds within it."]}, "run_times": ["structure search with the learned potential PET-MAD and D3 (173 atoms): 191 s on 16 vCPUs (AMD EPYC).", "r²SCAN+rVV10 relaxation of the stack in our DFT code (173 atoms): 1,736 s on 32 vCPUs (AMD EPYC).", "r²SCAN+rVV10 gating of the stack with frozen ions in our DFT code (173 atoms): 807 s on 32 vCPUs (AMD EPYC).", "r²SCAN+rVV10 gating of the stack with relaxed ions in our DFT code (173 atoms): 1,583 s on 60 vCPUs (AMD EPYC).", "r²SCAN+rVV10 dielectric response of the bulk crystal in our DFT code (3 atoms): 16 s on 16 vCPUs (AMD EPYC)."]}